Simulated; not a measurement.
{"formula": "Cu3Zn(P2O7)2", "space_group": "P2_1/c", "property": "Bader charges", "method": {"name": "r²SCAN+U (U = 3 eV on Cu), with Bader's analysis of the density", "program": "our DFT code", "known_error": "In our tests on over 100 crystals, our DFT code's and VASP's mean charges of an element differed by 0.01 e in the median, and by about 0.3 e at most, in perchlorates, where our DFT code's match a calculation with all the electrons."}, "notes": ["Sites are numbered by element in the order of the structure's list, and are given only where an element's atoms differ by 0.05 e or more.", "A Bader charge is not an oxidation state: in a salt it's usually smaller, and in an alloy it also counts how the atoms share the space.", "Our own script averages the atoms' charges, and gives any maximum of the density on a bond between two like atoms of a non-metal or metalloid to those atoms.", "The remaining notes are on the crystal's structure and ground state.", "In our tests on ten oxides and oxychlorides of divalent Cu, the gap in r²SCAN with a U missed measured ones by 0.4 eV on average, and was from 1.0 too narrow to 0.4 too wide.", "r²SCAN+U can choose the wrong magnetic order, or give one to a crystal that really has none."], "caution": "The crystal's structure or ground state is in some doubt; see the notes after the results.", "structure": {"cell": {"a": 7.083, "b": 7.815, "c": 9.255, "beta": 107.2}, "sites": [["Cu", "2a", 0, 0, 0], ["Cu", "4e", 0.1721, 0.1326, 0.5036], ["Zn", "2b", 0.5, 0, 0], ["P", "4e", 0.1165, 0.7142, 0.8015], ["P", "4e", 0.4273, 0.0402, 0.2999], ["O", "4e", 0.0104, 0.5946, 0.8787], ["O", "4e", 0.0257, 0.7104, 0.6277], ["O", "4e", 0.1499, 0.6098, 0.3742], ["O", "4e", 0.3343, 0.6404, 0.8267], ["O", "4e", 0.3457, 0.1794, 0.3788], ["O", "4e", 0.3544, 0.5134, 0.147], ["O", "4e", 0.3551, 0.0719, 0.1265]], "relaxed_in": "r²SCAN+U (U = 3 eV on Cu)", "starting_structure": "a calculated one from the Materials Project"}, "values": {"mean_charges_e": {"Cu": 1.35, "Zn": 1.43, "P": 3.88, "O": -1.5}, "charges_of_unlike_sites_e": {"O1": -1.49, "O2": -1.45, "O3": -1.48, "O4": -1.61, "O5": -1.49, "O6": -1.49, "O7": -1.47}, "mean_basin_volumes_Å3": {"Cu": 9.4, "Zn": 12.3, "P": 2.8, "O": 13.8}}, "ground_state": {"method": "r²SCAN+U", "program": "our DFT code", "energy_above_hull_meV_per_atom": 52, "magnetic_order": "antiferromagnetic"}, "notes_on_the_results": {"notes": ["The remaining notes are on the crystal's structure and ground state.", "In rougher runs, whose k-points may differ, another magnetic order lies only 2.7 meV per Cu above the one that is given, and has a gap in r²SCAN+U that is about 0.4 eV narrower."]}, "run_times": {"this_property": ["Our DFT code, r²SCAN+U single point with Bader charges (88 atoms, 48 k-points, spin-polarised): 4.4 min on 16 vCPUs (AMD EPYC)."]}}